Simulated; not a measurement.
{"formula": "VMoRu2", "space_group": "P4/mmm", "property": "relaxed structure and formation energy", "method": {"name": "r²SCAN", "program": "dft", "known_error": "On alloys and other crystals with few anions or none in our tests, it missed measured formation enthalpies by 0.05 eV per atom and volumes by 1.5% on average. Its competing phases and elements may have used any of our builds. Put on one zero, their energies agreed within 0.13 meV per atom in nine of ten, but about one magnetic run in fifty ended in another state."}, "notes": ["A learned potential took the relaxation's first steps, and DFT finished it. No distortion of lower symmetry was looked for, except any that an order of spins or orbitals brings, so the crystal may be unstable against one.", "The hull is built from a list of measured and predicted phases of these elements, in the same method. Most of those were relaxed by a learned potential and then loosely by DFT, which in a few left the potential's cell as it was.", "In our tests the cohesive energies of 22 transition metals missed by 0.4 eV per atom on average, and a compound carries its elements' errors in proportion.", "The states at the Fermi level are averaged over about 0.1 eV.", "The formation energy is relative to bcc V, bcc Mo and hcp Ru.", "Our list of phases has no other structure of this formula, so none was compared."], "values": {"formation_energy_eV_per_atom": -0.119, "energy_above_hull_meV_per_atom": 80, "cohesive_energy_eV_per_atom": 5.84, "band_gap_eV": 0.0, "states_at_fermi_level_per_eV_per_atom": 0.54, "unenhanced_sommerfeld_coefficient_mJ_per_K2_per_mol_of_atoms": 1.27, "density_g_per_cm3": 10.32, "volume_Å3_per_atom": 14.04, "magnetic_order": "none", "dimensions_of_bonding": 3, "is_polar": false, "nearest_neighbours_Å": {"V–Ru": 2.52, "Mo–Ru": 2.79}, "neighbours": {"V": "8 Ru at 2.52 Å and 4 V at 2.87 Å [distorted cuboctahedron]", "Mo": "8 Ru at 2.79 Å and 4 Mo at 2.87 Å [cuboctahedron]", "Ru": "4 V at 2.52 Å, 4 Mo at 2.79 Å and 5 Ru (4 at 2.87 and 1 at 2.97 Å)"}, "shortest_distances_of_other_pairs_Å": {"V–Mo": 3.4}, "lowest_mixture_of_other_formulas": [{"formula": "V3Ru5", "space_group": "Pbam", "share_of_atoms": 0.667, "formation_energy_eV_per_atom": -0.29, "structure_is_by_analogy": true}, {"formula": "Mo", "share_of_atoms": 0.222}, {"formula": "MoRu3", "space_group": "P6_3/mmc", "share_of_atoms": 0.111, "formation_energy_eV_per_atom": -0.05, "structure_is_from": "the Materials Project"}], "energy_above_that_mixture_meV_per_atom": 80}, "structure": {"cell": {"a": 2.875, "c": 6.796}, "sites": [["V", "1a", 0, 0, 0], ["Mo", "1b", 0, 0, 0.5], ["Ru", "2h", 0.5, 0.5, 0.2182]], "relaxed_in": "r²SCAN", "before_relaxation": {"source": "a calculated one from the Alexandria database", "space_group": "P4/mmm", "cell": {"a": 2.878, "c": 6.913}, "sites": [["V", "1a", 0, 0, 0], ["Mo", "1b", 0, 0, 0.5], ["Ru", "2h", 0.5, 0.5, 0.2228]]}}, "notes_on_the_results": {"notes": ["No lower state came from starting with parallel or opposed spins."]}, "run_times": {"relaxation_and_ground_state": ["The learned potential PET-OMat, first guess at the structure, which DFT may not use (4 atoms): 10 s on 4 vCPUs (AMD EPYC).", "r²SCAN single point, 9 runs: from 3 s (4 atoms, 576 k-points, light settings) to 17 s (8 atoms, 288 k-points, spin-polarised, light settings) on 4 vCPUs, summing to 93 s.", "r²SCAN relaxation (4 atoms, 648 k-points, 6 steps): 7 s on 4 vCPUs (AMD EPYC).", "r²SCAN relaxation (4 atoms, 3,584 k-points, 7 steps): 11 s on 16 vCPUs (AMD EPYC).", "r²SCAN single point with band energies (4 atoms, 768 k-points, bands at 337 k-points): 8 s on 4 vCPUs (AMD EPYC).", "Together these used 11 vCPU-minutes."]}}